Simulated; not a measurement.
{"material": "amorphous Zr₅₆Ti₄₄ oxide", "nominal_atomic_percent": {"O": 66.67, "Ti": 14.67, "Zr": 18.67}, "how_its_cells_were_made": "The learned potential PET-MAD-S 1.6 cooled 6 melts of about 102 atoms (starting temperature 3600 to 3900 K) at 79 to 86 K/ps, with its pressure corrected to DFT's, to 45% of their starting temperature, and then to 300 K in a few ps. VASP, in r²SCAN+rVV10 without spin, then relaxed each glass's atoms and volume at 0 K. Springs kept the hot anions from pairing. So fast a quench leaves more disorder than a real glass has, and the composition may really crystallise or unmix.", "cell": "Number 3 of 6. One cell's values scatter about the glass's.", "atoms_in_the_cell": {"O": 68, "Ti": 15, "Zr": 19}, "structure": {"method": "A learned potential's quench, last relaxed in r²SCAN+rVV10 by our DFT code.", "cubic_cell_side_angstrom": 10.595, "positions_angstrom": {"O": [[6.74, 9.57, 5.12], [5.06, 5.34, 8.53], [5.94, 0.18, 3.0], [5.31, 7.79, 7.12], [6.53, 4.48, 3.5], [4.22, 6.87, 10.53], [1.69, 4.68, 3.03], [7.92, 1.6, 3.7], [2.21, 2.55, 1.21], [2.11, 1.85, 7.35], [8.9, 0.6, 6.07], [10.21, 8.64, 9.89], [7.87, 0.96, 10.47], [5.78, 1.95, 0.93], [2.16, 0.6, 3.03], [4.44, 4.25, 0.51], [3.46, 5.04, 5.38], [0.66, 8.28, 4.48], [6.54, 7.24, 4.06], [8.09, 9.64, 9.09], [9.14, 4.86, 2.49], [0.71, 0.21, 5.49], [4.23, 3.34, 3.22], [0.93, 6.94, 2.29], [10.55, 9.44, 1.68], [7.48, 7.32, 10.19], [2.06, 0.84, 9.77], [1.71, 2.9, 5.2], [5.47, 1.72, 5.11], [8.56, 7.38, 2.41], [0.64, 8.72, 6.91], [2.24, 9.15, 0.61], [10.2, 1.65, 8.37], [3.98, 6.04, 2.91], [4.47, 1.01, 8.99], [0.15, 2.6, 2.69], [7.83, 4.54, 10.17], [5.38, 8.57, 1.93], [3.19, 9.93, 7.4], [2.87, 7.44, 6.08], [6.21, 0.45, 7.1], [5.33, 9.27, 9.83], [2.18, 7.9, 8.97], [3.1, 8.48, 3.74], [8.63, 8.49, 6.73], [10.42, 6.44, 8.1], [3.72, 0.36, 1.02], [6.99, 3.36, 6.18], [0.92, 5.83, 5.8], [0.7, 3.77, 7.42], [0.14, 3.46, 10.28], [9.04, 9.28, 4.05], [5.83, 5.58, 6.07], [8.57, 6.05, 5.07], [1.92, 5.61, 0.12], [2.87, 3.44, 9.31], [2.7, 5.57, 7.86], [3.67, 0.14, 4.98], [9.98, 6.17, 0.32], [7.96, 10.0, 1.59], [8.39, 2.68, 1.5], [7.86, 6.2, 7.59], [8.87, 3.85, 7.98], [10.24, 0.91, 0.25], [6.85, 2.47, 8.86], [6.47, 6.05, 1.55], [4.2, 3.16, 6.83], [9.64, 3.38, 5.16]], "Ti": [[5.03, 4.88, 2.19], [4.34, 6.27, 6.94], [1.24, 2.36, 8.97], [10.24, 8.21, 2.94], [9.16, 10.07, 0.13], [1.39, 7.1, 7.37], [7.77, 5.92, 3.47], [2.42, 3.89, 6.64], [7.19, 1.27, 1.78], [9.85, 9.55, 5.69], [3.52, 5.2, 9.71], [8.17, 5.9, 0.62], [9.12, 3.02, 3.27], [5.67, 7.72, 0.35], [7.05, 0.79, 5.35]], "Zr": [[1.42, 0.42, 1.16], [7.08, 9.02, 3.15], [1.12, 7.54, 0.16], [2.27, 6.47, 4.08], [2.29, 2.72, 3.3], [5.31, 3.76, 5.07], [6.48, 0.4, 9.07], [0.53, 4.64, 1.34], [6.95, 7.45, 6.05], [0.01, 1.95, 6.33], [3.33, 9.71, 9.44], [6.83, 4.27, 7.91], [8.84, 7.76, 8.63], [3.94, 2.2, 0.1], [2.29, 9.38, 5.52], [4.2, 1.08, 6.77], [4.01, 10.08, 2.88], [9.7, 5.06, 6.6], [8.85, 2.7, 9.83]]}}, "density": {"method": "The volume that VASP's r²SCAN+rVV10 gave after the learned potential's quench.", "known_error": "It was 4% from the measured density (root mean square) in 45 oxide glasses and dense films.", "g_per_cm3": 4.94}, "thermal_conductivity": {"method": "Calculated by the harmonic theory of Allen and Feldman, in r²SCAN+rVV10 without spin, by our plane-wave PAW DFT code. That relaxed the cell's atoms again at its volume, to 0.003 eV/Å, and found its force constants by perturbation theory, at 500 eV and Γ. They were interpolated to 4×4×4 wavevectors, with the long-ranged forces of the Born charges. A mode's diffusivity sums its couplings to the others by the heat flux, and we gave that sum's delta function a Gaussian's standard deviation of 1.2 meV, which is four spacings of the lower half of the modes. The modes have Bose–Einstein statistics, and the structure is frozen at every temperature. Anharmonicity, the long free paths of sound waves, any electrons' heat and a film's interfaces are left out.", "known_error": "It usually reads low, and it failed its check on films. For about 55 bulk oxide glasses at room temperature, it gave a median 0.8 of the measured value, and 0.65 to 1.1 for eight in ten. About a quarter of those were measured as diffusivities, which we multiplied by our own heat capacities. For 19 oxide and nitride films the median was 0.8 too, but that range was 0.5 to 1.6, and it predicted the changes between one laboratory's films no better than assuming none. In–Zn and In–Ga–Zn oxides read 0.45 to 0.75, and no oxide of Hf or Zr could be checked. Other temperatures are nearly unchecked, and the cold values can be much lower still, as Si₃N₄'s was at 100 K.", "cautions": ["Some of these results are doubtful; see the notes after them."], "at_300_k_w_per_m_k": 1.11, "along_x_y_and_z_at_300_k_w_per_m_k": [1.14, 1.09, 1.11], "by_temperature_w_per_m_k": {"100 K": 0.499, "150 K": 0.736, "200 K": 0.907, "250 K": 1.03, "300 K": 1.11, "400 K": 1.22, "500 K": 1.28, "600 K": 1.31}, "notes_on_the_results": {"cautions": ["In this cell, some interpolated modes away from Γ are imaginary, and are left out."]}}, "dielectric_response": {"method": "Perturbation theory in r²SCAN+rVV10 by our DFT code, on a shifted 2×2×2 mesh, with the ions' part from the harmonic modes at Γ. One soft mode can dominate that part in a cell.", "known_error": "These weren't themselves checked against measurements. In 356 oxide cells both constants were a median 2% above those of a method in VASP, whose static constant erred by about 25% against measured oxides. That one was 1.6 to 1.8 times too high for five of nine films with much La or Zr, and only 0.4 to 0.6 of the four highest measured constants, those of Nb₂O₅, SrTa₂O₆, LaLuO₃ and a bismuth borate.", "electronic_dielectric_constant": 5.21, "static_dielectric_constant": 34.5, "mean_born_charges_e": {"O": -2.61, "Ti": 5.02, "Zr": 5.39}}, "run_times": ["r²SCAN+rVV10 relaxation, perturbation theory with a field and Allen–Feldman sums in our DFT code (102 atoms): 528 s on 16 vCPUs (AMD EPYC)."]}